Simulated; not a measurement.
{"formula": "Rb3Cu2MgCl9", "space_group": "P-3m1", "property": "magnetic ground state among collinear orders", "method": {"name": "r²SCAN", "program": "dft", "known_error": "On insulators without a U in our tests, it told rightly whether a magnet has a net moment or is an antiferromagnet in 124 of 135, missed measured ordered moments by 0.4 μB on average, and gave an order to 9 of 22 that really have none. Its competing phases and elements may have used any of our builds. Put on one zero, their energies agreed within 0.13 meV per atom in nine of ten, but about one magnetic run in fifty ended in another state."}, "notes": ["The moments are spins alone, and a site's is that within a sphere whose radius is about 0.4 of its atom's shortest bond.", "A label such as Cl1 counts that element's sites, in the structure's order."], "caution": "Some of these results are doubtful; see the notes after them.", "values": {"magnetic_order": "antiferromagnetic", "kind_of_order_is_decided_in_this_method": false, "net_moment_μB_per_formula_unit": 0.0, "site_moments_μB": {"Cu": [0.5, -0.5], "Cl1": [0.12, -0.12, 0.0], "Cl2": [0.06, -0.06, 0.03, -0.03]}, "list_of_orders": [{"order": "the ground state's order (spins opposed in 1/3 of the Cu–Cu pairs at 4.87 Å and 1/3 at 7.02 Å)", "energy_meV_per_magnetic_atom": -16.5}, {"order": "spins opposed in 1/3 of the Cu–Cu pairs at 4.87 Å and 2/3 at 7.02 Å", "energy_meV_per_magnetic_atom": -15.7}, {"order": "spins opposed in none of the Cu–Cu pairs at 4.87 Å and all at 7.02 Å", "energy_meV_per_magnetic_atom": -1.3}, {"order": "parallel spins", "energy_meV_per_magnetic_atom": 0}, {"order": "spins opposed in all of the Cu–Cu pairs at 4.87 Å and none at 7.02 Å (0.2 μB on Cu)", "energy_meV_per_magnetic_atom": 37}]}, "structure": {"cell": {"a": 6.949, "c": 8.519}, "sites": [["Rb", "1a", 0, 0, 0], ["Rb", "2d", "1/3", "2/3", 0.3355], ["Cu", "2d", "1/3", "2/3", 0.8399], ["Mg", "1b", 0, 0, 0.5], ["Cl", "3e", 0.5, 0, 0], ["Cl", "6i", 0.1688, 0.8312, 0.6714]], "relaxed_in": "r²SCAN", "starting_structure": "a calculated one from the Alexandria database"}, "ground_state": {"method": "r²SCAN", "program": "dft", "energy_above_hull_meV_per_atom": 42}, "notes_on_the_results": {"notes": ["By their coarse meshes of k-points, the list's energies can be several meV off.", "The magnetic order is undecided, since the states that were compared may fill their orbitals differently. The values are for the one that ends lowest. Spins are opposed in 1/3 of the Cu–Cu pairs at 4.85 Å and in 2/3 at 6.95 Å. The spins form (100) layers 2.0 to 4.0 Å apart, two up and two down. The pairs that Cl bridges at over 140° are Cu–Cl–Cu at 4.85 Å (180°), 1/3 opposed.", "This is the lowest state found from nine collinear starts. The list's distances and energies, per Cu, are from rougher runs with fewer k-points, on the structure relaxed from parallel spins. With the two compared states relaxed and with the full k-points, this state lies 27 meV per Cu below parallel spins. The list leaves out further states, from +21 up.", "This order drops a symmetry axis through the Cu ions, whose partly filled d level can then take a filling of its orbitals that parallel spins may have missed. So its difference from parallel spins may not be a coupling of the spins, and the order is in doubt.", "In its magnetic order, a distortion strains the crystal by up to 1.2% and shifts atoms by up to 0.06 Å, which is averaged out in the structure that is given. Before that averaging, Cu has 6 Cl at 2.36 to 2.49 Å.", "Without a U, the gap in r²SCAN of a compound with moments on an open d shell can be several times too narrow."]}}